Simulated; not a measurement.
{"formula": "Rb2Cu2TiS4", "space_group": "P4_2/mcm", "property": "spin–orbit splittings at the band edges", "method": {"name": "r²SCAN with spin–orbit coupling", "program": "dft", "known_error": "In our tests on 11 semiconductors with no atom heavier than tellurium, r²SCAN's split-off energies were typically 5% under the measured ones (in Carrier and Wei, arXiv:cond-mat/0403409), while its gaps are usually too narrow, and its spin splittings have had only one test against measurement (Sakano et al., arXiv:1205.3005)."}, "notes": ["The bands, and so the gap, were made self-consistent with spin–orbit coupling, with no atom moved.", "The crystal has an inversion, which with time reversal keeps every level twofold, so no band's spins are split.", "The remaining notes are on the crystal's structure and ground state.", "r²SCAN puts Cu's and Ag's filled d levels too high, so such a compound's gap is typically 0.6 to 1.1 eV too narrow, and can close."], "structure": {"cell": {"a": 5.591, "c": 13.294}, "sites": [["Rb", "4i", 0.2611, 0.2611, 0], ["Cu", "4e", 0, 0.5, 0.25], ["Ti", "2b", 0, 0, 0.25], ["S", "8o", 0.2387, 0.2387, 0.3454]], "relaxed_in": "r²SCAN", "starting_structure": "a measured one from the Crystallography Open Database"}, "values": {"r²SCAN_gap_without_the_coupling_eV": 1.85, "r²SCAN_gap_with_the_coupling_eV": 1.84, "valence_top_at": "M", "conduction_bottom_at": "Γ", "valence_spin_splitting_meV": 0, "valence_spin_splitting_coefficient_α_eV_Å": 0, "conduction_spin_splitting_meV": 0, "conduction_spin_splitting_coefficient_α_eV_Å": 0}, "measured": ["Measured: band gap 2.19 eV (optical absorption).", "Measured: optical gap 2.19 eV (at an unstated temperature, from optical measurements)."], "ground_state": {"method": "r²SCAN", "program": "dft", "energy_above_hull_meV_per_atom": 0, "magnetic_order": "none"}, "notes_on_the_results": {"notes": ["Without the coupling, neither edge is a threefold level that lies clear of the other bands, so no split-off energy is given."]}, "run_times": {"this_property": ["r²SCAN+SOC single point with band energies (18 atoms, 32 k-points, with a search for the band edges over many further k-points): 12 s on 16 vCPUs (AMD EPYC)."]}}